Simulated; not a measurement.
{"formula": "BeSiN2", "space_group": "Pna2_1", "property": "the elastic constants, and the bulk, shear and Young's moduli", "method": {"name": "small strains, starting from the crystal as relaxed in r²SCAN", "program": "VASP 6.6.1", "run_in": "r²SCAN", "as_run": ["VASP strained the relaxed crystal, in r²SCAN."], "in_general": "The cell is strained slightly along each independent direction, its atoms are relaxed, and the elastic constants are read from the stresses, in the ground state's own method and magnetic order. The moduli are Hill's means for a dense polycrystal at 0 K. They say how a perfect crystal gives at first, and nothing of when it yields or breaks. Our DFT code, VASP or ABINIT gives the forces and stresses, and our own scripts fit the constants to them. Outside our DFT code they also relax the atoms, and they correct VASP's stress for its cutoff."}, "notes": ["VASP strained the relaxed crystal, in r²SCAN."], "structure": {"cell": {"a": 4.973, "b": 5.745, "c": 4.676}, "sites": [["Be", "4a", 0.0829, 0.1253, 0], ["Si", "4a", 0.0849, 0.625, -0.0002], ["N", "4a", 0.085, 0.1284, 0.3799], ["N", "4a", 0.0788, 0.6219, 0.3738]], "relaxed_in": "r²SCAN", "starting_structure": "a measured one from the Crystallography Open Database"}, "values": {"bulk_modulus_in_GPa": 235, "shear_modulus_in_GPa": 187, "Young's_modulus_in_GPa": 444}, "notes_on_the_results": {"notes": ["Elastic constants in GPa (atoms relaxed under strains of about 1%, x along a and y in the plane of a and b): C₁₁ = 524, C₁₂ = 123, C₁₃ = 79.4, C₂₂ = 485, C₂₃ = 79.3, C₃₃ = 541, C₄₄ = 167, C₅₅ = 159, C₆₆ = 195.", "A polycrystal, by Hill's mean: bulk modulus 235 GPa, shear modulus 187 GPa, Young's modulus 444 GPa, Poisson's ratio 0.18."]}, "run_times": {"this_calculation": ["The learned potential PET-OMat, finite-difference Hessian to precondition DFT's relaxation, 6 runs (16 atoms): 14 to 19 s each on 4 vCPUs (AMD EPYC), summing to 1.7 min.", "VASP, r²SCAN relaxation in a fixed cell for the elastic constants, 6 runs (16 atoms, 150 k-points, 3 steps): 1.8 to 3.7 min each on 16 vCPUs (AMD EPYC), summing to 17 min.", "Together these used 4.6 vCPU-hours."]}}